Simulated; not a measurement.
{"formula": "HgZnS2", "space_group": "P-4m2", "property": "point defect", "of": {"defect": "interstitial H"}, "method": {"name": "HSE06 supercell at one k-point, with the atoms held where r²SCAN left them after a search in PBEsol, and corrected for its size", "program": "VASP 6.6.1, with our DFT code for the band gap and the permittivities, and pydefect 0.10.1 for the correction", "known_error": "Hydrogen's levels were 0.09 eV from measured ones on average in eight semiconductors."}, "notes": ["Charges from +1 to −1 were calculated, in a supercell of 48 atoms whose images lie 10.6 Å apart. There, at one mean-value k-point, away from Γ, VASP relaxed ten defect structures with PBEsol, and then, with r²SCAN, the best at each charge that the defect held. A relaxation stops, often at its first step in the second functional, once it is predicted to gain under 4 meV more in the first or 8 meV in the second, and that gain is counted. One that runs out of steps may have up to 50 meV left. The size correction (after Kumagai and Oba) uses a static permittivity of 11.9 to 17.4 by axis.", "Only its likeliest places were calculated, so a lower one may have been missed. Only the nearest neighbours are listed, so longer bonds may be left out.", "A shallow level's depth isn't the hybrid's own, since the model takes its mass and permittivity from the study in r²SCAN."], "caution": "Some of these results are doubtful; see the notes after them.", "structure": {"cell": {"a": 3.963, "c": 5.744}, "sites": [["Hg", "1a", 0, 0, 0], ["Zn", "1c", 0.5, 0.5, 0.5], ["S", "2g", 0, 0.5, 0.28]], "relaxed_in": "r²SCAN", "starting_structure": "a calculated one from the Open Quantum Materials Database"}, "values": {"host_band_gap_eV": 1.54, "stable_charges": [1, 0], "transition_levels": [{"charges": "+1/0", "above_valence_band_eV": 1.54, "below_conduction_band_eV": 0.0, "kind": "shallow donor"}]}, "ground_state": {"method": "r²SCAN", "program": "our DFT code", "energy_above_hull_meV_per_atom": 34, "magnetic_order": "none"}, "notes_on_the_results": {"notes": ["VASP then ran HSE06 on two of the defect's structures and on the perfect cell, with the atoms held. Those are the states that were stable in r²SCAN or might become so, and the hybrid hasn't tested any other charge. The valence-band top is the perfect cell's highest level, moved by r²SCAN's step from its k-point to the true top, and the gap of 1.5 eV is HSE06's by our DFT code. These values leave out spin–orbit coupling, which narrows the ground state's gap by 0.02 eV.", "As the Fermi level rises through the gap, the defect's charge goes from +1 to 0. (+1/0) is shallow: no deeper state of its electron was found, and a hydrogen-like model with a calculated band mass of 0.13 free-electron masses binds it by under 0.01 eV. No negative state was found to be stable in the gap.", "Counting from the valence-band top, the study from r²SCAN's energies, in the same gap, has (+1/0) shallow, under 0.01 eV from the conduction-band bottom by a hydrogen-like model.", "At a charge of +1, it has 1 S at 1.35 Å.", "In HSE06 some of the charge is in a band at a charge of 0, so that state is left out.", "These further numbers aren't settled. A state at a charge of 0 isn't counted, since some of the charge is in a band. If it is counted, then by HSE06's own states, at +1 and 0, (+1/0) lies 1.02 eV inside the conduction band. The energy of so spread an electron depends on the cell. At its one k-point, the perfect crystal's lowest empty level lies 1.17 eV above the conduction-band bottom, and the electron gains up to 0.12 eV by exchange with itself.", "The remaining notes are on the crystal's structure and ground state.", "Learned potentials relaxed some other structures of this formula and put them higher, and DFT didn't calculate them, so one may still be lower.", "Without spin–orbit coupling, a narrow gap in r²SCAN of a compound of Sb, Te, Hg or Tl can be too wide as well as too narrow."]}, "run_times": {"this_property": ["Our DFT code, r²SCAN single point (4 atoms, 96 k-points): 6 s on 4 vCPUs (AMD EPYC).", "Our DFT code, HSE06 single point with band energies (4 atoms, 245 k-points, bands at 2 k-points): 23 s on 16 vCPUs (AMD EPYC).", "Our DFT code, r²SCAN single point with band energies (4 atoms, 216 k-points, bands at 4 k-points): 6 s on 4 vCPUs (AMD EPYC).", "Our DFT code, r²SCAN DFPT Γ-point phonons, permittivity and Born charges with their ground state (4 atoms, 256 k-points, 864-point k-mesh for the density and further k-points of its own for the field's response): 69 s on 4 vCPUs (AMD EPYC).", "pydefect, finite-size charge corrections, 14 runs: 2 to 3 s each on 4 vCPUs, summing to 32 s.", "Its runs, timed or not, include those on the perfect crystal, and the semilocal search for the defect's structures."]}}